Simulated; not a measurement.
{"formula": "CsAuSiH6", "space_group": "P1", "property": "spin–orbit splittings at the band edges", "method": {"name": "r²SCAN with spin–orbit coupling", "program": "dft", "known_error": "In our tests on 11 semiconductors with no atom heavier than tellurium, r²SCAN's split-off energies were typically 5% under the measured ones (in Carrier and Wei, arXiv:cond-mat/0403409), while its gaps are usually too narrow, and its spin splittings have had only one test against measurement (Sakano et al., arXiv:1205.3005)."}, "notes": ["The bands, and so the gap, were made self-consistent with spin–orbit coupling, with no atom moved.", "Coordinates of k are in the reciprocal axes of the conventional cell.", "The remaining notes are on the crystal's structure and ground state.", "The gap in r²SCAN is typically 20 to 30% too narrow, by our tests.", "With spin–orbit coupling a gap in r²SCAN is usually too narrow, so it needn't be nearer the real one than the gap without."], "structure": {"cell": {"a": 4.723, "b": 5.08, "c": 6.897, "alpha": 100.78, "beta": 108.44, "gamma": 89.2}, "sites": [["Cs", "1a", 0, 0, 0], ["Au", "1a", 0.6486, 0.6782, 0.2813], ["Si", "1a", 0.2393, 0.4104, 0.6235], ["H", "1a", 0.1376, 0.3662, 0.3942], ["H", "1a", 0.4151, 0.6693, 0.7084], ["H", "1a", 0.4267, 0.1883, 0.6943], ["H", "1a", 0.4655, 0.4562, 0.0735], ["H", "1a", 0.8305, 0.9056, 0.4839], ["H", "1a", 0.9806, 0.4213, 0.7025]], "relaxed_in": "r²SCAN", "starting_structure": "a calculated one from the Alexandria database"}, "values": {"r²SCAN_gap_without_the_coupling_eV": 4.28, "r²SCAN_gap_with_the_coupling_eV": 4.11, "valence_top_at": "near k = (0.25, −0.5, 0.29)", "conduction_bottom_at": "near k = (0.42, 0.04, −0.13)", "valence_spin_splitting_meV": 36, "conduction_spin_splitting_meV": 70}, "ground_state": {"method": "r²SCAN", "program": "dft", "energy_above_hull_meV_per_atom": 44, "magnetic_order": "none"}, "notes_on_the_results": {"notes": ["Without the coupling, neither edge is a threefold level that lies clear of the other bands, so no split-off energy is given.", "Spins at the valence edge: the band's two branches lie 36 meV apart, with their spins roughly along [0 3 1]. The edge is a valley away from the k-points at which time reversal makes them meet, so it has no linear coefficient. Of such points the band comes nearest to the edge at the zone-boundary point k = (0, 0.5, −0.5), 38 meV lower, near which its branches part by 2αk, with α of 0.10 eV Å roughly along [2 1 0], 0.07 roughly along [2 −3 1], and next to nothing at right angles to both.", "Spins at the conduction edge: the band's two branches lie 70 meV apart. The edge lies 0.194 Å⁻¹ from the zone-boundary point k = (0.5, 0, 0), where time reversal makes them meet, and 49 meV lower than the band there. The mean of the two branches is lower at the edge too, and without the coupling the edge already lies 0.16 Å⁻¹ from that point. So it has been moved by something besides the splitting, and no linear coefficient describes it. Close to that point the band's branches part by 2αk, with α of 0.23 eV Å roughly along [3 −1 1], 0.16 roughly along [1 2 0], and next to nothing at right angles to both, which doesn't count as the edge's."]}, "run_times": {"this_property": ["r²SCAN+SOC single point with band energies (9 atoms, 72 k-points, with a search for the band edges over many further k-points): 19 s on 16 vCPUs (Intel Xeon)."]}}